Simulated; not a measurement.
{"step": "SiHCl3* → SiCl3* + H*", "covered_by": "I*, 8 in the cell, or 5.2 a nm²", "face": "NbSi₂(10-12)", "about": "Part of a network of reactions for the thermal atomic layer deposition of NbSi2 on itself. The slab was cut from the crystal at rev-vdW-DF2's lattice (a = 4.810, c = 6.607 Å), and is 7.6 Å thick, with its lowest 52% of atoms held and Si outermost. In rev-vdW-DF2 it had the lowest surface energy, by only 1 to 3%, of 24 endings of 6 low-index faces that aren't polar, each in its smallest cell, at chemical potentials midway between those of the film's equilibria with its two neighbouring solids. In rev-vdW-DF2's tests of this slab with Cl, CO and an adatom, a finer k-mesh than the energies' moved an energy of adsorption by up to 0.006 eV (0.5%), a wider cell (where the site was the same) by 0.01 eV (1.0%), and more held layers by 0.03 eV (2.5%), where the percentages are of those energies' mean size.", "method": "Plane-wave PAW DFT in our DFT code. rev-vdW-DF2 made the structures and vibrations, from starts that learned potentials proposed, and r²SCAN+rVV10, optB88-vdW and RPBE are single points on those structures. optB88-vdW is close kin to rev-vdW-DF2, so their agreement shows little. RPBE has no dispersion, so it binds large fragments too weakly, to the slab and to each other. A star marks what is adsorbed. Energies are electronic, with no zero-point energy unless they say so. PET-MAD ran with D3 dispersion. The slab is Nb27Si60, with its lowest 45 atoms held, in a cell of 1.53 nm² by 25 Å, with a dipole correction. Its k-mesh is 2×2 shifted for structures and 3×3 shifted for energies, which are extrapolated from a Gaussian smearing of 0.2 eV. Each energy had a search for lower electronic states. rev-vdW-DF2's also tested for a magnet, and the other methods have spin only where it found one. In a bond or a structure the slab's atoms are marked (s) and the layer's (l), and z is from the slab's highest atom under the layer alone. Atoms count as bonded within 1.22 times the sum of their covalent radii plus 0.1 Å, and hollows of different stacking aren't told apart. Wavenumbers are with the slab held still, so by the reduced mass the stretch of a bond to one of its atoms is too low, by up to about half where that atom is much the lighter. The layer is held still too, so the stretch of a heavy atom's bond to one of its light atoms can be several times too low. The layer's copies are spectators, and whatever the equation names is added to them. Every structure has that same count, which stay whole on the slab but are arranged anew, and its energy is taken against the layer alone, as its own search arranged it, which needn't be the lowest way. What is added can squeeze the spectators into the rest of a small cell, which can cost more than on a wide face at this coverage. Only a metal atom that is added, bare or in a complex, may bond to spectators, and not if one of its ligands is their like. Any other bond to one counts as another species, and so as another step. Whether such a layer would form, or last at a process's temperature, isn't tested here. Each reactant and product is at its lowest found, in a cell of its own with the whole layer. But SiHCl3* was sought by landing the free molecule, so a lower form may lie behind a barrier. A path may pass through such a form, and the values still count from the given one.", "the_layer_alone_in_rev-vdW-DF2": {"copies_by_their_bonds": {"I to 1 Nb and 1 Si": 6, "I to 1 Si": 2}}, "search": "The learned potential PET-MAD began 18 scans and 40 guesses with the bonds half made, tried tops in 96 further arrangements of the spectators, and refined the lowest. DFT tried 3 of its lowest paths, and a lower one may exist. Moves between sites, of the spectators too, are taken to be faster than the step.", "known_errors": ["Against 15 barriers of small molecules on Ru, Rh, Ir and NiAl, derived from measurements (three are those of functionals that match molecular beams, one of them RPBE), the mean absolute error was 0.41 eV (46% of the mean size) in rev-vdW-DF2, 0.50 (55%) in r²SCAN+rVV10, 0.35 (39%) in optB88-vdW and 0.16 (18%) in RPBE. On average rev-vdW-DF2 put the 7 from the gas 0.56 eV (77%) too low, the 5 splittings on the surface 0.29 eV (31%) too low and the 3 recombinations 0.28 eV (22%) too high. In rev-vdW-DF2, 29 differences between them of over 0.2 eV (0.87 on average) were 58% off, and 86% had the right sign. So rev-vdW-DF2 missed our pass mark (0.2 eV and 25%, with differences under 50% off and 85% right in sign). RPBE met it. Trends between faces are barely tested. No measured case had a halogen, a precursor or a large ligand, or was on Mo or a silicide.", "That check is of clean faces. Among spectators only two values were checked, water's binding among O on Ru and CO's barrier to burning among O on Rh (with 0.44 of a layer, against the measured 0.5), and the mean absolute error was 0.18 eV (20% of the mean size) in rev-vdW-DF2, 0.33 (37%) in r²SCAN+rVV10, 0.18 (21%) in optB88-vdW and 0.27 (30%) in RPBE. These are too few for a pass.", "A lower arrangement may exist. A fragment that is no step's reactant has seldom had such a start.", "Of 161 random states and tops on covered faces, a search twice as long from another seed found one lower by over 0.1 eV for 29 (18%), by 1.12 eV at most, and only a higher one for 25. It found one for 1 of the 2 that had none.", "In 14 random cases with no spin in the narrower cells, VASP's r²SCAN+rVV10 gave the saddles' heights over their two ends within 0.008 eV of this program's on average (1.0% of their mean size), and 0.04 eV at worst."], "outcome": "The top is a saddle that was converged on DFT's forces, with a negative curvature along its mode. DFT relaxations from its two sides gave the structures before and after it. Those could stop at 0.05 eV/Å, so either may be a shelf and no true minimum.", "top_above_the_reactants_eV": {"covered": {"rev-vdW-DF2": 0.89, "r²SCAN+rVV10": 1.0, "optB88-vdW": 0.96, "RPBE": 1.34, "range": "0.45 eV, 43% of their mean size (0.11 eV without RPBE)"}}, "top_above_the_free_molecule_eV": {"covered": {"rev-vdW-DF2": 0.37, "r²SCAN+rVV10": 0.46, "optB88-vdW": 0.3, "RPBE": 1.67, "range": "1.37 eV, 196% of their mean size (0.16 eV without RPBE)", "signs": "agree"}, "clean": {"rev-vdW-DF2": -0.26, "r²SCAN+rVV10": -0.26, "optB88-vdW": -0.3, "RPBE": 0.64}}, "rise_of_the_top_from_the_clean_face_eV": {"rev-vdW-DF2": 0.63, "r²SCAN+rVV10": 0.72, "optB88-vdW": 0.6, "RPBE": 1.02, "range": "0.42 eV, 57% of their mean size (0.12 eV without RPBE)", "signs": "agree"}, "rates": {"about": "By transition-state theory, at kT/h over the highest in free energy of the top and the two sides, with no tunnelling, diffusion or count of equivalent paths. Where two fragments meet, a constant is per site, and is to be multiplied by both coverages. The adsorbate's atoms vibrate harmonically on a rigid slab, with imaginary modes and those under 50 cm⁻¹ raised to that, which understates the entropy of what is loosely bound. They leave out the layer's own vibrations and the entropy of its arrangements. The products apart have no energy here, so no rise to them is counted.", "°C": [200, 300, 400], "forward": {"rev-vdW-DF2_zero_point_change_to_the_top_eV": -0.1, "rev-vdW-DF2_prefactor_over_the_top_at_300_°C_per_s": "5.4e+11", "log10_rate_constant_per_s": {"rev-vdW-DF2": [3.3, 4.8, 5.8], "r²SCAN+rVV10": [2.0, 3.8, 5.0], "optB88-vdW": [2.5, 4.1, 5.3], "RPBE": [-1.5, 0.8, 2.5], "range": [4.8, 4.0, 3.3], "range_without_RPBE": [1.3, 1.0, 0.8]}}, "from_the_gas": {"about": "Of an ideal gas that is trapped at every collision, and then either leaves or takes this step, on 15 sites a nm². It assumes a free way to where the path begins, which may be a ready hole in the layer, so the real chance may be orders of magnitude lower.", "collisions_per_site_and_s_at_10_Pa": [6900.0, 6300.0, 5800.0], "log10_chance_per_collision_if_the_way_in_is_free": {"rev-vdW-DF2": [-7.7, -7.0, -6.4], "r²SCAN+rVV10": [-8.7, -7.8, -7.1], "optB88-vdW": [-7.0, -6.4, -5.9], "RPBE": [-21.6, -18.4, -16.2], "range": [14.6, 12.0, 10.3], "range_without_RPBE": [1.7, 1.4, 1.2]}}}, "in_rev-vdW-DF2": {"apart": {"SiHCl3*": "it lies clear of the slab", "H*": "H to 1 Si"}, "along_the_path": {"before": {"eV_against_the_top_on_the_structures_mesh": -0.88, "parting_Si2–H3_Å": 1.48, "bonded": "it lies clear of the slab"}, "top": {"eV_against_the_top_on_the_structures_mesh": 0.0, "parting_Si2–H3_Å": 1.64, "bonded": "Si to 1 Si"}, "after": {"eV_against_the_top_on_the_structures_mesh": -0.6, "parting_Si2–H3_Å": 2.89, "bonded": "Si to 1 Si; H to 1 Si"}}, "at_the_top": {"bonds_to_the_slab_Å": {"Si2–Si(s)": [2.68]}, "own_bonds_Å": {"Cl1–Si2": 2.09, "Si2–H3": 1.64, "Si2–Cl4": 2.12, "Si2–Cl5": 2.08}, "bader_charge_e": -0.36, "bader_charges_e": {"Cl1": -0.73, "Si2": 2.29, "H3": -0.46, "Cl4": -0.72, "Cl5": -0.74}, "work_function_eV": {"the_layer_alone": 4.75, "with_it": 5.13}, "wavenumbers_cm-1": "173i 47 60 71 82 105 157 179 204 354 458 497 663 746 971", "to_the_nearest_spectators_Å": ["Cl5–I(l) 3.46", "Cl5–I(l) 3.51", "Si2–I(l) 3.72"], "structure_Å": "Cl1 0.00 0.00 3.82; Si2 1.49 0.35 2.40; H3 0.85 -0.59 1.20; Cl4 2.13 2.28 2.98; Cl5 3.09 -0.82 3.06; Si(s) 1.82 1.31 -0.09; I(l) 2.79 -3.81 1.34; I(l) 6.06 -0.06 1.37; I(l) -1.41 2.60 1.77"}}, "notes": ["On the clean face, the saddle's mode hardly changes the reacting Si–H distance, so it's mainly another motion, such as a turn, a slide or an approach to the slab.", "The two faces' tops are bound in unlike ways, so their difference includes a change of path.", "In RPBE the reactant lies above the free molecule at this structure, so barriers and rates from that state mean little there."], "notes_on_the_results": {"doubts": ["SiHCl3*, with the layer, moves an atom of the slab by about 0.77 Å, so it doesn't simply lie on the face as that was cut."]}, "run_times": ["a search for a fragment's layers with the learned potential PET-MAD (103 atoms): 1,825 s on 16 vCPUs (AMD EPYC).", "anneals by molecular dynamics, and relaxations with a learned potential, and not DFT (95 atoms): 102 s on one shared H100.", "relaxations with a learned potential, and not DFT (95 atoms): 1 s on one shared H100.", "rev-vdW-DF2 relaxation of a slab in our DFT code, 5 runs (95 atoms): 98 to 193 s each on 16 vCPUs (AMD EPYC, Intel Xeon).", "rev-vdW-DF2 single point on a slab in our DFT code, with a search for lower electronic states, 3 runs (95 to 100 atoms): 25 to 647 s each on 16 vCPUs (AMD EPYC, Intel Xeon).", "a search for a fragment's poses with the learned potential PET-MAD (92 atoms): 611 s on 16 vCPUs (AMD EPYC).", "a search for a step's saddles with the learned potential PET-MAD, 2 runs (92 to 100 atoms): 1,451 to 1,587 s each on 16 vCPUs (AMD EPYC).", "a search for a fragment's poses among spectators with the learned potential PET-MAD (100 atoms): 411 s on 16 vCPUs (AMD EPYC).", "rev-vdW-DF2 search for a saddle and its ends in our DFT code, with the learned potential PET-MAD choosing the steps (100 atoms): 1,012 s on 16 vCPUs (Intel Xeon).", "r²SCAN+rVV10 single point on a slab in our DFT code, with a search for lower electronic states, 2 runs (95 to 100 atoms): 162 to 170 s each on 16 vCPUs (AMD EPYC).", "optB88-vdW single point on a slab in our DFT code, with a search for lower electronic states, 2 runs (95 to 100 atoms): 59 to 76 s each on 16 vCPUs (AMD EPYC).", "RPBE single point on a slab in our DFT code, with a search for lower electronic states, 2 runs (95 to 100 atoms): 53 to 77 s each on 16 vCPUs (AMD EPYC, Intel Xeon).", "rev-vdW-DF2 force constants of an adsorbate by finite differences in our DFT code (100 atoms): 1,171 s on 16 vCPUs (Intel Xeon)."]}